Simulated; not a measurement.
{"formula": "Ba2Mg6PdZn", "space_group": "Fm-3m", "property": "optical response and colour of a metal", "method": {"name": "r²SCAN", "program": "dft", "known_error": "In our tests on 21 metals, its reflectance near 633 nm missed the measured one by 4 percentage points in the median, but by 19 to 28 in copper, TiN and AuAl₂, and in an earlier test by 38 in VN."}, "notes": ["The spectrum is that of independent particles, without local fields or spin–orbit coupling. The free electrons' damping isn't calculated, but taken as 0.1 eV. The transitions between bands are smeared by 0.1 eV, and their lifetimes, which would smooth peaks and dips, are left out.", "A reflectance is a flat surface's at normal incidence, and the colour is that of its mirror reflection in daylight. They and ε are means over polarisations. The film is free-standing and has that mean ε, and the sunlight is AM1.5G. The sphere is far smaller than the wavelength, and a value for a range is a mean over photon energy.", "These are the figures of the magnetic order that is given, and can change much with that order. The plasma energy and colour can be far off if the moments are false.", "The lowest plasmon is taken as the first energy at which ε₁ rises through zero with an ε₂ under 2, or under 5 if that zero is sharp. The strongest peak of energy loss can lie far higher. Over 8 eV ε₁ often grazes zero, so the plasmon can be many eV wide, and another zero could have counted. Its energy hasn't been tested against measurement.", "The remaining notes are on the crystal's structure and ground state.", "r²SCAN can give a metal moments that are too large, or that the real one lacks, and can choose the wrong order."], "values": {"unscreened_plasma_energy_of_free_electrons_eV": 2.78, "lowest_plasmon_eV": 9.45, "interband_onset_eV": null, "reflectance_percent": {"450 nm": 57, "550 nm": 53, "633 nm": 53, "650 nm": 53}, "permittivity_at_633_nm": {"ε1": 0.2, "ε2": 19}, "interband_ε2": {"0.5 eV": 22, "0.75 eV": 22, "1 eV": 22, "1.25 eV": 23, "1.5 eV": 23, "2 eV": 19, "3 eV": 11, "5 eV": 2.4}, "colour_CIELAB": {"L*": 78, "a*": 1, "b*": -3, "C*": 4}, "sunlight_absorbed_by_an_opaque_piece_percent": 46, "daylight_through_a_10_nm_film_percent": 25, "absorption_of_a_small_sphere_in_water_um2_per_um3": {"400 to 700 nm": 17, "700 to 1350 nm": 5.6}, "mean_interband_ε2_from_800_to_2500_nm": 22}, "structure": {"cell": {"a": 10.415}, "sites": [["Ba", "8c", 0.25, 0.25, 0.25], ["Mg", "24e", 0.2447, 0, 0], ["Pd", "4a", 0, 0, 0], ["Zn", "4b", 0.5, 0.5, 0.5]], "relaxed_in": "r²SCAN", "starting_structure": "a calculated one from the Alexandria database"}, "ground_state": {"method": "r²SCAN", "program": "dft", "energy_above_hull_meV_per_atom": 55, "magnetic_order": "ferromagnetic"}, "notes_on_the_results": {"notes": ["The mean ε₁ first rises through zero at 0.60 eV, but with an ε₂ of 26 that is too damped to count as a plasmon. The lowest zero that is sharp, or has little loss, is the plasmon at 9.45 eV.", "The mean ε₂ of the transitions between bands is already over 1 at 0.3 eV, the lowest energy that is looked at, so no onset is given. A clear window, in which it stays under 1 just above the plasmon, is looked for only where the plasmon lies under 5 eV.", "The absorption of a small sphere of it in water has no strong, clear peak between 0.5 and 5 eV, but rises to 227 μm² per μm³ by 5 eV. The sphere's plasmon needs ε₁ near −3.5 and a small ε₂."]}, "run_times": {"this_property": ["r²SCAN single point with independent-particle optics (10 atoms, 7×7×7 k-mesh, 151 bands, k·p interpolation between the k-points, spin-polarised): 93 s on 4 vCPUs (AMD EPYC)."]}}